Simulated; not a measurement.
{"formula": "Sr2PdAu7", "space_group": "P-4m2", "property": "Bader charges", "method": {"name": "r²SCAN, with Bader's analysis of the density", "program": "our DFT code", "known_error": "In our tests on over 100 crystals, our DFT code's and VASP's mean charges of an element differed by 0.01 e in the median, and by about 0.3 e at most, in perchlorates, where our DFT code's match a calculation with all the electrons."}, "notes": ["Sites are numbered by element in the order of the structure's list, and are given only where an element's atoms differ by 0.05 e or more.", "A Bader charge is not an oxidation state: in a salt it's usually smaller, and in an alloy it also counts how the atoms share the space.", "Our own script averages the atoms' charges, and gives any maximum of the density on a bond between two like atoms of a non-metal or metalloid to those atoms.", "Electrons between the atoms, as in an electride, count as an atom's unless the density has a maximum there.", "The values leave out spin–orbit coupling."], "structure": {"cell": {"a": 4.148, "c": 12.796}, "sites": [["Sr", "2g", 0, 0.5, 0.2412], ["Pd", "1a", 0, 0, 0], ["Au", "1b", 0.5, 0.5, 0], ["Au", "1c", 0.5, 0.5, 0.5], ["Au", "1d", 0, 0, 0.5], ["Au", "2g", 0, 0.5, 0.6489], ["Au", "2g", 0, 0.5, 0.857]], "relaxed_in": "r²SCAN", "starting_structure": "a calculated one from the Alexandria database"}, "values": {"mean_charges_e": {"Sr": 1.48, "Pd": -0.11, "Au": -0.41}, "charges_of_unlike_sites_e": {"Au1": -0.3, "Au2": -0.19, "Au3": -0.19, "Au4": -0.52, "Au5": -0.57}, "mean_basin_volumes_Å3": {"Sr": 18.3, "Pd": 19.4, "Au": 23.5}}, "ground_state": {"method": "r²SCAN", "program": "our DFT code", "energy_above_hull_meV_per_atom": 65, "magnetic_order": "none"}, "run_times": {"this_property": ["Our DFT code, r²SCAN single point with Bader charges (10 atoms, 392 k-points): 52 s on 4 vCPUs (Intel Xeon)."]}}